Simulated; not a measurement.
{"material": "amorphous Ge₄₉Sb₂₁Te₃₀", "family": "selector and phase-change alloys", "design": {"base": "Ge", "second": "Te", "second_percent": 30, "third": "Sb", "third_percent": 21, "fourth": null, "fourth_percent": 0}, "nominal_atomic_percent": {"Ge": 49.0, "Sb": 21.0, "Te": 30.0}, "method": "One cell of this glass, which learned potentials quenched from the melt and DFT then relaxed. One cell's values scatter about the glass's. The melts were cooled under a load, which was chosen to bring six trial glasses near their measured densities. So fast a quench leaves more disorder than a real glass has, and the composition may really crystallise or unmix. VASP then calculated the cells in r²SCAN+rVV10 at one k-point, without spin. A cell counts as relaxed if no force is over 0.15 eV/Å. A learned potential proposes how the ions follow a strain or a field, and directions in which it slides are pinned. That can leave one cell's modulus a fifth too high. The moduli are Voigt's averages, an upper bound. Neighbours are counted within 0.4 Å of the sum of their covalent radii but not across four-membered rings, and their means are over the atoms. The mean bond length averages each kind of bond's median. The formation energy is from the elements' crystals and molecules, whose runs had their own cutoff and k-meshes, with no correction. The electrons' responses are plain r²SCAN's. The spectrum is of independent electrons on a finer mesh, with the empty bands raised by HSE06's shift. Tauc's line is fitted where α is 100,000 to 400,000 per cm. The index is at 1550 nm, from that spectrum alone. The index leaves out the defects' absorption, below the Tauc gap or under 0.25 eV in r²SCAN. A nearly gapless cell's index can be a fifth from the others'.", "check_against_measurements": {"summary": "Against measurements on chalcogenide films and glasses, this method's mean error, and its root-mean-square error in a change, were: density 3% low and 4% (32 cases, and 1 with no value); Young's modulus 14% low and 20% (32 cases); index 7% high and 11% (18 cases); dielectric constant κ 4% high and 24% (8 cases, and 2 with no value); Tauc gap 22% low and 29% (27 cases). Over amorphous materials of all sorts, they were 1% high and 2% for 50 bond lengths, and 1% high and 13% for 53 coordination numbers. Between like materials the Tauc gap did no better than predicting no change. There were too few cases to judge dielectric constant κ. No formation energy or thermal conductivity was compared.", "properties": {"density": {"bar": "met", "least_change_taken_as_resolved": "10%"}, "Young's modulus": {"bar": "missed, with an error in a change of 20%, against a bar of 13% and 44% for predicting no change", "least_change_taken_as_resolved": "22%"}, "refractive index": {"bar": "missed, with an error in a change of 11%, against a bar of 3.5% and 22% for predicting no change", "least_change_taken_as_resolved": "13%"}, "mean bond length": {"bar": "missed, with an error in a change of 2.7% among films, against a bar of 2% and 22% for predicting no change", "least_change_taken_as_resolved": "4%"}, "mean coordination number": {"bar": "missed, with an error in a change of 13% (15% among films), against a bar of 10% and 69% for predicting no change", "least_change_taken_as_resolved": "17%"}}, "failed": {"Tauc gap, between like materials": "an error in a change of 29%, against a bar of 9% and 24% for predicting no change"}}, "atoms_in_the_cell": {"Ge": 47, "Sb": 20, "Te": 29}, "density_g_per_cm3": 5.646, "youngs_modulus_gpa": 43.801, "mean_coordination": 3.208, "mean_bond_length_angstrom": 2.65, "formation_energy_ev_per_atom": 0.096, "bulk_modulus_gpa": 28.509, "shear_modulus_gpa": 17.606, "failures": [], "structure_from_the_learned_potential": {"cubic_cell_side_angstrom": 14.082, "positions_angstrom": {"Ge": [[8.159, 2.029, 10.882], [13.748, 11.877, 12.181], [0.389, 13.689, 10.671], [8.788, 11.352, 1.442], [7.207, 1.448, 1.519], [0.509, 1.242, 5.131], [0.685, 6.431, 7.552], [5.109, 6.588, 13.598], [10.805, 7.025, 11.657], [4.198, 12.264, 3.278], [5.475, 12.798, 13.273], [11.622, 2.537, 3.306], [1.722, 0.577, 7.185], [11.869, 8.882, 12.848], [4.315, 0.024, 11.471], [11.92, 13.728, 6.855], [0.124, 4.04, 7.017], [5.368, 5.382, 8.915], [5.742, 1.832, 10.492], [6.165, 4.879, 5.268], [2.035, 0.665, 12.196], [2.08, 11.439, 4.176], [5.323, 9.002, 0.276], [3.076, 10.085, 0.616], [1.919, 13.853, 0.438], [6.213, 10.971, 4.006], [6.576, 5.584, 1.359], [0.149, 13.046, 3.981], [7.677, 7.39, 2.703], [8.37, 12.284, 6.931], [6.961, 7.16, 5.018], [10.402, 4.471, 2.136], [12.214, 12.547, 14.01], [8.235, 3.727, 1.036], [8.973, 6.424, 6.247], [13.986, 13.403, 8.23], [3.816, 13.207, 7.406], [9.9, 12.347, 3.477], [7.026, 9.696, 2.019], [7.627, 13.365, 0.291], [10.441, 10.706, 13.835], [1.839, 9.527, 2.672], [7.765, 12.773, 4.62], [14.055, 7.86, 13.76], [11.256, 5.516, 5.837], [3.758, 12.366, 0.871], [13.836, 13.496, 1.589]], "Sb": [[12.192, 2.148, 5.939], [7.209, 9.204, 8.229], [8.684, 2.842, 8.151], [3.14, 6.985, 6.704], [2.823, 7.135, 3.366], [2.606, 2.207, 1.333], [9.14, 3.83, 12.643], [2.708, 10.759, 6.654], [12.115, 4.702, 11.917], [6.826, 1.189, 4.173], [0.03, 6.32, 3.39], [8.624, 3.839, 5.237], [14.033, 7.996, 9.569], [12.101, 11.66, 5.103], [5.532, 9.185, 5.895], [9.107, 10.973, 11.506], [11.198, 7.513, 9.073], [8.935, 13.818, 12.114], [11.275, 0.907, 13.266], [4.151, 4.199, 6.87]], "Te": [[3.192, 12.283, 9.906], [2.682, 6.254, 0.67], [6.068, 1.585, 7.871], [6.488, 11.9, 8.684], [6.052, 10.394, 12.219], [4.091, 0.588, 4.225], [13.412, 9.107, 2.185], [9.643, 9.998, 6.837], [0.037, 10.897, 7.55], [1.517, 9.886, 12.549], [8.369, 6.577, 12.449], [11.577, 4.751, 8.511], [5.058, 4.255, 3.037], [12.471, 5.304, 0.569], [4.839, 4.184, 11.134], [12.395, 1.307, 10.712], [4.188, 7.707, 9.28], [9.842, 13.849, 8.389], [13.455, 2.044, 1.456], [8.025, 5.692, 8.743], [1.505, 3.704, 4.571], [1.594, 2.685, 8.755], [10.046, 0.663, 2.364], [5.144, 2.066, 14.048], [12.015, 10.579, 10.696], [1.599, 3.095, 12.897], [13.246, 7.621, 5.785], [0.607, 5.988, 11.372], [10.241, 6.957, 3.087]]}}, "structure_relaxed_by_dft": {"cubic_cell_side_angstrom": 14.109, "positions_angstrom": {"Ge": [[8.136, 2.059, 10.922], [13.799, 11.886, 12.135], [0.447, 13.689, 10.601], [8.749, 11.439, 1.438], [7.174, 1.471, 1.593], [0.479, 1.199, 5.122], [0.838, 6.429, 7.666], [5.136, 6.633, 13.585], [10.892, 6.954, 11.7], [4.141, 12.216, 3.267], [5.419, 12.829, 13.314], [11.562, 2.457, 3.295], [1.705, 0.577, 7.169], [11.776, 8.952, 12.835], [4.244, 0.007, 11.51], [11.88, 13.766, 6.767], [0.124, 4.035, 7.299], [5.475, 5.444, 8.974], [5.706, 1.816, 10.563], [6.241, 4.918, 5.222], [1.972, 0.601, 12.283], [2.008, 11.395, 4.185], [5.266, 9.024, 0.306], [2.982, 10.064, 0.635], [1.894, 13.932, 0.526], [6.187, 10.988, 3.989], [6.61, 5.653, 1.333], [0.102, 13.029, 3.961], [7.7, 7.45, 2.683], [8.312, 12.298, 7.006], [7.076, 7.224, 5.027], [10.396, 4.499, 2.249], [12.282, 12.544, 13.999], [8.244, 3.749, 1.152], [9.154, 6.351, 6.106], [13.958, 13.436, 8.161], [3.786, 13.26, 7.314], [9.864, 12.37, 3.519], [7.014, 9.744, 1.987], [7.563, 13.431, 0.306], [10.404, 10.803, 13.859], [1.609, 9.506, 2.652], [7.708, 12.814, 4.672], [13.949, 8.094, 13.874], [11.5, 5.456, 5.865], [3.694, 12.365, 0.864], [13.806, 13.583, 1.587]], "Sb": [[12.214, 2.171, 5.913], [7.178, 9.179, 8.329], [8.666, 2.871, 8.1], [3.205, 7.101, 6.691], [2.771, 7.143, 3.286], [2.649, 2.308, 1.312], [9.215, 3.713, 12.782], [2.693, 10.758, 6.663], [12.275, 4.641, 12.094], [6.746, 1.201, 4.275], [0.256, 5.736, 3.584], [8.66, 3.791, 5.167], [0.036, 8.023, 9.656], [12.088, 11.645, 5.076], [5.591, 9.23, 5.932], [9.06, 10.976, 11.541], [11.339, 7.489, 9.109], [8.894, 13.845, 12.133], [11.267, 0.868, 13.177], [4.252, 4.299, 6.907]], "Te": [[3.121, 12.355, 9.878], [2.726, 6.266, 0.564], [6.098, 1.562, 7.916], [6.512, 11.898, 8.869], [5.96, 10.43, 12.244], [4.033, 0.525, 4.201], [13.25, 9.643, 1.894], [9.663, 10.035, 6.929], [0.013, 10.896, 7.606], [1.56, 9.918, 12.485], [8.478, 6.483, 12.5], [11.732, 4.714, 8.555], [5.003, 4.406, 3.008], [12.569, 5.353, 0.72], [4.876, 4.246, 11.171], [12.381, 1.28, 10.622], [4.262, 7.776, 9.312], [9.833, 13.919, 8.361], [13.421, 2.113, 1.422], [8.115, 5.852, 8.721], [1.78, 3.506, 4.615], [1.741, 2.609, 8.88], [10.052, 0.569, 2.27], [5.167, 2.123, 14.034], [11.955, 10.634, 10.68], [1.651, 3.091, 12.865], [13.464, 7.507, 5.67], [0.668, 5.873, 11.33], [10.269, 7.043, 2.999]]}}, "run_times": ["melt and quench on a learned NEP in LAMMPS, and an anneal on PET-MAD-S 1.6, 6 runs (96 to 104 atoms): 776 to 1,447 s each on 4 vCPUs (AMD EPYC, Intel Xeon).", "r²SCAN+rVV10 relaxation in VASP, 6 runs (96 to 104 atoms): 369 to 1,483 s each on 16 vCPUs (AMD EPYC, Intel Xeon).", "a step, with no result, 4 runs: 43 to 144 s each on 16 vCPUs (AMD EPYC, Intel Xeon).", "r²SCAN+rVV10 elastic constants in VASP, 6 runs (96 to 104 atoms): 675 to 1,615 s each on 16 vCPUs (AMD EPYC, Intel Xeon).", "HSE06 levels in VASP, 4 runs (96 to 104 atoms): 143 to 327 s each on 16 vCPUs (AMD EPYC).", "r²SCAN optical spectrum in VASP, 4 runs (96 to 104 atoms): 375 to 731 s each on 16 vCPUs (AMD EPYC)."]}